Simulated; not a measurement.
{"formula": "CsScP2Se2S5", "space_group": "C2", "property": "spin–orbit splittings at the band edges", "method": {"name": "r²SCAN with spin–orbit coupling", "program": "dft", "known_error": "In our tests on 11 semiconductors with no atom heavier than tellurium, r²SCAN's split-off energies were typically 5% under the measured ones (in Carrier and Wei, arXiv:cond-mat/0403409), while its gaps are usually too narrow, and its spin splittings have had only one test against measurement (Sakano et al., arXiv:1205.3005)."}, "notes": ["The bands, and so the gap, were made self-consistent with spin–orbit coupling, with no atom moved.", "The remaining notes are on the crystal's structure and ground state.", "The gap in r²SCAN+rVV10 is typically 20 to 30% too narrow, by our tests."], "structure": {"cell": {"a": 8.818, "b": 10.096, "c": 6.654, "beta": 97.16}, "sites": [["Cs", "2a", 0, 0, 0], ["Sc", "2b", 0, 0.6124, 0.5], ["P", "4c", 0.1932, 0.2518, 0.5869], ["Se", "4c", 0.1203, 0.4193, 0.7561], ["S", "2b", 0, 0.1243, 0.5], ["S", "4c", 0.1723, 0.6344, 0.2179], ["S", "4c", 0.2005, 0.7829, 0.6602]], "relaxed_in": "r²SCAN+rVV10", "starting_structure": "a calculated one from the Open Quantum Materials Database"}, "values": {"r²SCAN_gap_without_the_coupling_eV": 1.97, "r²SCAN_gap_with_the_coupling_eV": 1.96, "valence_top_at": "Γ", "conduction_bottom_at": "Γ", "valence_spin_splitting_meV": 0, "valence_spin_splitting_coefficient_α_eV_Å": 0.05, "conduction_spin_splitting_meV": 0, "conduction_spin_splitting_coefficient_α_eV_Å": "under 0.05"}, "ground_state": {"method": "r²SCAN+rVV10", "program": "dft", "energy_above_hull_meV_per_atom": 6, "magnetic_order": "none"}, "notes_on_the_results": {"notes": ["Without the coupling, neither edge is a threefold level that lies clear of the other bands, so no split-off energy is given.", "Spins at the valence edge: the band's two branches lie within 1 meV of each other. Near Γ they part by 2αk, with a linear coefficient α of 0.05 eV Å roughly along [1 0 2], under 0.05 along [0 1 0], and next to nothing at right angles to both. The spins turn the opposite way to k as k goes round the point, in Dresselhaus's pattern. Their component along any one axis makes up at most 82% of their squared length, with each direction of k weighted by its splitting squared. Rashba's pattern makes up 10% of the spins' squared length, with the same weights.", "Spins at the conduction edge: the band's two branches lie within 1 meV of each other. Near Γ they have no splitting that is linear in k, or one with a coefficient under 0.05 eV Å. The fit gives about 0.041, which is too small to be resolved here."]}, "run_times": {"this_property": ["r²SCAN single point, 2 runs (11 atoms): 22 s (36 k-points) and 46 s (144 k-points) on 4 vCPUs (Intel Xeon).", "r²SCAN single point with band energies (11 atoms, 36 k-points, bands at 75 k-points): 21 s on 16 vCPUs (Intel Xeon).", "r²SCAN single point with band energies (11 atoms, 36 k-points, bands at 15 k-points): 18 s on 4 vCPUs (Intel Xeon).", "r²SCAN+SOC single point with band energies (11 atoms, 36 k-points, with a search for the band edges over many further k-points): 77 s on 16 vCPUs (Intel Xeon).", "Together these used 32 vCPU-minutes."]}}